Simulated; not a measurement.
{"formula": "K3Ni2F7", "space_group": "I4/mmm", "property": "orbital make-up of the electronic states", "method": {"name": "r²SCAN+U (U = 2.4 eV on Ni), with Löwdin's projections of the states", "program": "our DFT code", "known_error": "In our tests on eleven compounds of Cr to Ni, VASP's U, which acts on other orbitals than our DFT code's, gave the d states 1 to 9 points more of the valence edge, in one made the lowest empty state another band's, and moved the d states' centre up by up to 0.4 eV and the anion's p down by up to 0.6 in the five where those were compared, while another choice of orbitals often changes a share by 10 to 60% of itself."}, "notes": ["Our DFT code projects the states on free atoms' orbitals, made orthogonal by Löwdin's method, and our own script averages over energy, so counts and shares are approximate.", "A shell's centre is the mean energy of the middle 80% of its filled states, over all its element's atoms, and its marks are the means around their 10% and 90% points. Its count includes its share of the bonds, so a formally empty shell has one too.", "What a shell has below the lowest energy that is counted, as in the 2s bands of N, O and F, is left out, so its count can be short.", "Energies are from the valence-band top, and states are counted down to −12 eV, or −17 for K 3p. A shell may have gaps between its marks, so its centre is a mean and needn't be a level. Weight in a distant band can pull a mark far out, and the centre too.", "The U lowers the filled states of the shell that it acts on and raises the empty ones, so these figures depend on its size.", "The shares of the highest filled and the lowest empty state are means over any states that are degenerate with them. Those within 0.3 eV can differ, since a flatter band nearby can outweigh that state.", "The rest of the states lies in shells that aren't named, such as most elements' outer s, or in no orbital, as between the atoms. Most metals' empty p shells aren't projected on, so their neighbours' counts and shares take in part of that weight.", "The remaining notes are on the crystal's structure and ground state.", "In our tests on five chlorides and bromides, the gap in r²SCAN with a U was up to 1.5 eV too narrow. We have tested no fluoride, whose gap may be several eV too narrow.", "r²SCAN+U can choose the wrong magnetic order, or give one to a crystal that really has none."], "structure": {"cell": {"a": 4.015, "c": 21.018}, "sites": [["K", "2a", 0, 0, 0], ["K", "4e", 0, 0, 0.1845], ["Ni", "4e", 0, 0, 0.4038], ["F", "2b", 0, 0, 0.5], ["F", "4e", 0, 0, 0.3089], ["F", "8g", 0, 0.5, 0.095]], "relaxed_in": "r²SCAN+U (U = 2.4 eV on Ni)", "starting_structure": "a calculated one from the Materials Project"}, "values": {"filled_shells": {"K 3p": {"electrons_per_atom": 6.0, "centre_eV": -10.53, "lower_mark_eV": -10.7, "upper_mark_eV": -10.4}, "Ni 3d": {"electrons_per_atom": 8.2, "centre_eV": -1.41, "lower_mark_eV": -4.3, "upper_mark_eV": 0.0}, "F 2p": {"electrons_per_atom": 5.8, "centre_eV": -2.35, "lower_mark_eV": -4.3, "upper_mark_eV": -0.8}}, "shares_within_0.3_eV_of_the_valence_band_top_percent": {"Ni 3d": 70, "F 2p": 29, "the rest": 1}, "shares_within_0.3_eV_of_the_conduction_band_bottom_percent": {"Ni 3d": 88, "F 2p": 7, "the rest": 5}, "shares_of_the_highest_filled_state_percent": {"Ni 3d": 73, "F 2p": 27}, "shares_of_the_lowest_empty_state_percent": {"Ni 3d": 87, "F 2p": 4, "the rest": 8}}, "ground_state": {"method": "r²SCAN+U", "program": "our DFT code", "energy_above_hull_meV_per_atom": 0, "magnetic_order": "antiferromagnetic"}, "notes_on_the_results": {"notes": ["The highest energy at which K 3p holds most of the states is −10.27 eV, and the next band begins 4.75 eV above that."]}, "run_times": {"this_property": ["Our DFT code, r²SCAN+U single point with density of states (24 atoms, 5×5×5 k-mesh, 10×10×10 k-mesh for the density of states, spin-polarised): 2.0 min on 16 vCPUs (AMD EPYC)."]}}